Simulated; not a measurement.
{"formula": "YAlSe3", "space_group": "Cmc2_1", "property": "orbital make-up of the electronic states", "method": {"name": "r²SCAN+rVV10, with Löwdin's projections of the states", "program": "our DFT code", "known_error": "In our tests on 61 crystals, our DFT code and VASP agreed within 0.05 eV on a centre and 1 point on a share nine times in ten, but another choice of orbitals often changes a share by 10 to 60% of itself, and typically moves a centre by 0.1 eV, or by 0.3 for an early metal's d and 0.7 for a metal's p."}, "notes": ["Our DFT code projects the states on free atoms' orbitals, made orthogonal by Löwdin's method, and our own script averages over energy, so counts and shares are approximate.", "A shell's centre is the mean energy of the middle 80% of its filled states, over all its element's atoms, and its marks are the means around their 10% and 90% points. Its count includes its share of the bonds, so a formally empty shell has one too.", "Energies are from the valence-band top, and states are counted down to −17 eV. A shell may have gaps between its marks, so its centre is a mean and needn't be a level. Weight in a distant band can pull a mark far out, and the centre too.", "The shares of the highest filled and the lowest empty state are means over any states that are degenerate with them. Those within 0.3 eV can differ, since a flatter band nearby can outweigh that state.", "The rest of the states lies in shells that aren't named, such as most elements' outer s, or in no orbital, as between the atoms. Most metals' empty p shells aren't projected on, so their neighbours' counts and shares take in part of that weight.", "The d shell of Y is wide enough to take in part of the neighbours' states, so its weight in the filled states can be too high.", "These states are calculated without spin–orbit coupling, which would split Se 4p.", "The remaining notes are on the crystal's structure and ground state.", "The gap in r²SCAN+rVV10 is typically 20 to 30% too narrow, by our tests."], "values": {"filled_shells": {"Y 4d": {"electrons_per_atom": 1.7, "centre_eV": null, "lower_mark_eV": null, "upper_mark_eV": -0.8}, "Al 3p": {"electrons_per_atom": 1.6, "centre_eV": null, "lower_mark_eV": null, "upper_mark_eV": -1.7}, "Se 4p": {"electrons_per_atom": 4.7, "centre_eV": -1.81, "lower_mark_eV": -3.8, "upper_mark_eV": -0.5}}, "shares_within_0.3_eV_of_the_valence_band_top_percent": {"Se 4p": 93, "Y 4d": 4, "Al 3p": 1, "the rest": 3}, "shares_within_0.3_eV_of_the_conduction_band_bottom_percent": {"Y 4d": 64, "Se 4p": 8, "Al 3p": 6, "the rest": 21}, "shares_of_the_highest_filled_state_percent": {"Se 4p": 96, "Y 4d": 1, "Al 3p": 1, "the rest": 3}, "shares_of_the_lowest_empty_state_percent": {"Y 4d": 59, "Se 4p": 10, "Al 3p": 6, "the rest": 25}}, "structure": {"cell": {"a": 3.997, "b": 20.787, "c": 6.602}, "sites": [["Y", "4a", 0, 0.1655, 0], ["Al", "4a", 0, 0.3886, 0.0721], ["Se", "4a", 0, 0.061, 0.7125], ["Se", "4a", 0, 0.283, 0.231], ["Se", "4a", 0, 0.3963, 0.718]], "relaxed_in": "r²SCAN+rVV10", "starting_structure": "a calculated one from the Alexandria database"}, "ground_state": {"method": "r²SCAN+rVV10", "program": "our DFT code", "energy_above_hull_meV_per_atom": 24, "magnetic_order": "none"}, "notes_on_the_results": {"notes": ["Part of Y 4d lies far down, among the s bands, which pull its lower mark down to −10.9 eV, and can pull its centre too, which comes out at −2.88 eV, so neither is given as a value.", "Part of Al 3p lies far down, among the s bands, which pull its lower mark down to −12.1 eV, and can pull its centre too, which comes out at −5.42 eV, so neither is given as a value.", "The remaining notes are on the crystal's structure and ground state.", "The crystal's relaxation began in space group Cm with 10 atoms in the primitive cell, and ended within 0.03 Å of the higher symmetry of space group Cmc2_1."]}, "run_times": {"this_property": ["Our DFT code, r²SCAN+rVV10 single point with density of states (10 atoms, 196 k-points, 1,764-point k-mesh for the density of states): 90 s on 16 vCPUs (AMD EPYC)."]}}